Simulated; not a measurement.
{"formula": "NH4NaPO3F·H2O", "space_group": "Pc", "property": "spin–orbit splittings at the band edges", "method": {"name": "r²SCAN with spin–orbit coupling", "program": "dft", "known_error": "In our tests on 11 semiconductors with no atom heavier than tellurium, r²SCAN's split-off energies were typically 5% under the measured ones (in Carrier and Wei, arXiv:cond-mat/0403409), while its gaps are usually too narrow, and its spin splittings have had only one test against measurement (Sakano et al., arXiv:1205.3005)."}, "notes": ["The bands, and so the gap, were made self-consistent with spin–orbit coupling, with no atom moved.", "The remaining notes are on the crystal's structure and ground state.", "The gap in r²SCAN+rVV10 is typically 20 to 30% too narrow, by our tests."], "structure": {"cell": {"a": 4.842, "b": 8.878, "c": 7.623, "beta": 128.04}, "sites": [["Na", "2a", 0, 0.0394, 0], ["P", "2a", 0.3959, 0.2195, 0.5108], ["O", "2a", 0.067, 0.1735, 0.2853], ["O", "2a", 0.3378, 0.2222, 0.9889], ["O", "2a", 0.4387, 0.3883, 0.5517], ["O", "2a", 0.471, 0.128, 0.7024], ["N", "2a", 0.8935, 0.4476, 0.0109], ["H", "2a", -0.0213, 0.3527, 0.1092], ["H", "2a", 0.1039, 0.494, 0.5415], ["H", "2a", 0.3513, 0.1976, 0.8692], ["H", "2a", 0.5797, 0.2092, 0.1217], ["H", "2a", 0.7329, 0.4155, 0.8447], ["H", "2a", 0.7461, 0.4863, 0.5376], ["F", "2a", 0.7088, 0.1771, 0.5]], "relaxed_in": "r²SCAN+rVV10", "starting_structure": "a measured one from the Crystallography Open Database"}, "values": {"r²SCAN_gap_without_the_coupling_eV": 5.72, "r²SCAN_gap_with_the_coupling_eV": 5.72, "valence_top_at": "Γ", "conduction_bottom_at": "Γ", "valence_spin_splitting_meV": 0, "valence_spin_splitting_coefficient_α_eV_Å": "under 0.05", "conduction_spin_splitting_meV": 0, "conduction_spin_splitting_coefficient_α_eV_Å": "under 0.05"}, "ground_state": {"method": "r²SCAN+rVV10", "program": "dft", "energy_above_hull_meV_per_atom": 18, "magnetic_order": "none"}, "notes_on_the_results": {"notes": ["Without the coupling, neither edge is a threefold level that lies clear of the other bands, so no split-off energy is given.", "Spins at the valence edge: the band's two branches lie within 1 meV of each other. Near Γ they have no splitting that is linear in k, or one with a coefficient under 0.05 eV Å.", "Spins at the conduction edge: the band's two branches lie within 1 meV of each other. Near Γ they have no splitting that is linear in k, or one with a coefficient under 0.05 eV Å."]}, "run_times": {"this_property": ["r²SCAN single point (28 atoms, 36 k-points): 12 s on 4 vCPUs (AMD EPYC).", "r²SCAN single point (28 atoms, 144 k-points): 10 s on 16 vCPUs (AMD EPYC).", "r²SCAN single point with band energies (28 atoms, 36 k-points, bands at 108 k-points): 20 s on 16 vCPUs (AMD EPYC).", "r²SCAN single point with band energies (28 atoms, 36 k-points, bands at 5 k-points): 16 s on 4 vCPUs (AMD EPYC).", "r²SCAN+SOC single point with band energies (28 atoms, 36 k-points, with a search for the band edges over many further k-points): 60 s on 16 vCPUs (AMD EPYC).", "Together these used 26 vCPU-minutes."]}}